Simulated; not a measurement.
{"formula": "Ga4As3P", "space_group": "P-43m", "property": "point defect", "of": {"defect": "P on Ga's site"}, "method": {"name": "r²SCAN supercell at one k-point, searched from several starting structures in PBEsol, corrected for its size, and set against HSE06's band edges", "program": "VASP 6.6.1, with our DFT code for the band edges and the permittivity, and pydefect 0.10.1 for the correction", "known_error": "This sort of defect wasn't checked systematically, but donors' levels deeper than 0.1 eV were 0.4 eV from measured ones on average, and anion vacancies' 0.6 eV; formation energies were 0.5 eV off for Schottky and Frenkel pairs, nearly all in halides, and a like calculation of neutral oxygen vacancies was 0.8 eV off."}, "notes": ["The remaining notes are on the crystal's structure and ground state.", "The gap in r²SCAN is typically 20 to 30% too narrow, by our tests."], "values": {"host_band_gap_eV": 1.67, "stable_charges": [2, 1, 0, -1], "transition_levels": [{"charges": "+2/+1", "above_valence_band_eV": 0.69, "below_conduction_band_eV": 0.98}, {"charges": "+1/0", "above_valence_band_eV": 0.96, "below_conduction_band_eV": 0.7}, {"charges": "0/-1", "above_valence_band_eV": 1.6, "below_conduction_band_eV": 0.07}], "formation_energy_with_fermi_level_at_valence_band_top_eV": {"+2": 0.6, "+1": 1.29, "0": 2.25, "-1": 3.85, "-2": 5.75, "-3": 7.6, "-4": 9.69}, "formation_energy_with_fermi_level_in_mid_gap_eV": 2.12, "growth_for_these_energies": {"favours_the_defect": "most", "chemical_potentials_from_elements_at_0_K_eV": {"P": -0.14, "Ga": -0.91}, "in_equilibrium_with": ["the phases into which the crystal would decompose, in its place", "elemental As", "solid GaP from the Materials Project"]}, "opposite_growth": {"chemical_potentials_from_elements_at_0_K_eV": {"P": -1.05, "Ga": 0.0}, "in_equilibrium_with": ["the phases into which the crystal would decompose, in its place", "elemental Ga", "solid GaAs from the Materials Project"], "adds_to_formation_energy_eV": 1.81}, "unpaired_electrons": {"+2": 0, "+1": 1, "0": 0, "-1": 1}, "capture_of_a_carrier": {"charge_before": 0, "captures": "hole", "zero_phonon_line_eV": 0.96, "relaxation_energy_eV": 1.24, "mean_phonon_energy_meV": 9, "huang_rhys_factor": 143.6, "classical_barrier_to_nonradiative_capture_eV": 0.02, "emission_peak_if_radiative_eV": null, "emission_width_at_300_K_eV": null}}, "structure": {"cell": {"a": 5.611}, "sites": [["Ga", "4e", 0.2457, 0.2457, 0.2457], ["As", "3c", 0, 0.5, 0.5], ["P", "1a", 0, 0, 0]], "relaxed_in": "r²SCAN", "starting_structure": "an ordered model of a disordered alloy, made by putting other elements into a structure from the Materials Project or the Crystallography Open Database and relaxing it with the learned potential PET-OMat"}, "ground_state": {"method": "r²SCAN", "program": "our DFT code", "energy_above_hull_meV_per_atom": 5, "magnetic_order": "none"}, "notes_on_the_results": {"notes": ["Charges from +2 to −4 were calculated, in a supercell of 48 atoms whose images lie 9.7 Å apart. There, at one mean-value k-point, away from Γ, VASP relaxed 27 defect structures with PBEsol, and then, with r²SCAN, the best at each charge that the defect held. A relaxation stops, often at its first step in the second functional, once it is predicted to gain under 4 meV more in the first or 8 meV in the second, and that gain is counted. One that runs out of steps may have up to 50 meV left. The size correction (after Kumagai and Oba) uses a static permittivity of 12.9.", "Aligned by the mean electrostatic potential, HSE06's valence-band top lies 0.18 eV below r²SCAN's, and its conduction-band bottom 0.23 eV above r²SCAN's, whose gap is 1.26 eV with the supercell's settings. Unless it is said below, a deep level stays put while those edges move, so its depth changes by that edge's shift.", "At a charge of +2, it has 1 P at 2.26 Å and 3 As at 2.37 Å, where Ga had 1 P at 2.39 Å and 3 As at 2.44 Å. At a charge of +1, with one unpaired electron and 57% of the atoms' spin on two P and one As, it has 3 As at 2.42 Å and 1 P at 2.43 Å, where Ga had 1 P at 2.39 Å and 3 As at 2.44 Å. At a charge of 0, it has 3 As at 2.34 Å, where Ga had 1 P at 2.39 Å and 3 As at 2.44 Å, and lies 1.4 Å off the site. At a charge of −1, with one unpaired electron and 53% of the atoms' spin on one P and one As, it has 1 P at 2.30 Å and 2 As at 2.39 to 2.48 Å, where Ga had 1 P at 2.39 Å and 3 As at 2.44 Å, and lies 1.0 Å off the site.", "These energies put the crystal 5 meV per atom above its competing phases of other formulas, which is within the functional's error, so it is taken as level with them, which narrows the chemical potentials' range or fixes them.", "At a charge of 0 the defect can capture a hole from the valence-band top, which frees 0.96 eV. The atoms then move, by 8.1 amu^½ Å in mass-weighted distance, and give 1.24 eV to phonons, which is more than that, so it gives off no light. By the forces that set off that motion, the phonons' mean energy is 9 meV, and so the Huang–Rhys factor is 144. The two states' parabolas cross 0.02 eV up, which is the classical barrier to capture without light. Any error in HSE06's gap passes into these energies. Stiff modes rule the phonons' mean energy, so the Huang–Rhys factor is a lower bound. In our tests in GaN, this method's emission peaks were 0.15 to 0.9 eV too low.", "At a charge of −2, −3 and −4, where it isn't stable, the last carriers may be the band's own, which only so small a cell holds near the defect. The size correction reaches 2.0 eV, so the energy at a charge of −4 is less sure. The level (0/−1) lies inside r²SCAN's own conduction band, and would leave the gap if it moved with that edge to HSE06's. The level (0/−1) lies so near the conduction-band bottom that the charge −1 may not be stable. Only the nearest neighbours are listed, so longer bonds may be left out."]}, "run_times": {"this_property": ["Our DFT code, r²SCAN single point (8 atoms, 54 k-points): 6 s on 4 vCPUs (AMD EPYC).", "Our DFT code, HSE06 single point with band energies (8 atoms, 5×5×5 k-mesh, bands at 2 k-points): 35 s on 16 vCPUs (AMD EPYC).", "Our DFT code, r²SCAN single point with band energies (8 atoms, 5×5×5 k-mesh, bands at 4 k-points): 7 s on 4 vCPUs (AMD EPYC).", "Our DFT code, r²SCAN DFPT Γ-point phonons, permittivity and Born charges with their ground state (8 atoms, 128 k-points, 432-point k-mesh for the density and further k-points of its own for the field's response): 66 s on 16 vCPUs (AMD EPYC).", "pydefect, finite-size charge corrections, 30 runs: 2 to 3 s each on 4 vCPUs, summing to 61 s.", "Its runs, timed or not, include those on the perfect crystal, and any on an element, but not those behind its hull of competing phases."]}}